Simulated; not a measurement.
{"formula": "As2O3", "space_group": "P2_1/c", "property": "spin–orbit splittings at the band edges", "method": {"name": "r²SCAN with spin–orbit coupling", "program": "dft", "known_error": "In our tests on 11 semiconductors with no atom heavier than tellurium, r²SCAN's split-off energies were typically 5% under the measured ones (in Carrier and Wei, arXiv:cond-mat/0403409), while its gaps are usually too narrow, and its spin splittings have had only one test against measurement (Sakano et al., arXiv:1205.3005)."}, "notes": ["The bands, and so the gap, were made self-consistent with spin–orbit coupling, with no atom moved.", "The crystal has an inversion, which with time reversal keeps every level twofold, so no band's spins are split.", "Coordinates of k are in the reciprocal axes of the conventional cell.", "The remaining notes are on the crystal's structure and ground state.", "The gap in r²SCAN+rVV10 is typically 20 to 30% too narrow, by our tests."], "values": {"r²SCAN_gap_without_the_coupling_eV": 4.24, "r²SCAN_gap_with_the_coupling_eV": 4.23, "valence_top_at": "near k = (0.08, 0, 0.04)", "conduction_bottom_at": "near k = (0.36, 0, −0.63)", "valence_spin_splitting_meV": 0, "valence_spin_splitting_coefficient_α_eV_Å": 0, "conduction_spin_splitting_meV": 0, "conduction_spin_splitting_coefficient_α_eV_Å": 0}, "measured": ["Measured: band gap 4.0 eV (monoclinic)."], "structure": {"cell": {"a": 4.525, "b": 12.844, "c": 6.68, "beta": 127.92}, "sites": [["As", "4e", 0.1551, 0.1481, 0.1493], ["As", "4e", 0.2852, 0.099, 0.7413], ["O", "4e", -0.0006, 0.5997, 0.6564], ["O", "4e", 0.1408, 0.2176, 0.5678], ["O", "4e", 0.3129, 0.6399, 0.4491]], "relaxed_in": "r²SCAN+rVV10", "starting_structure": "a measured one from the Crystallography Open Database"}, "ground_state": {"method": "r²SCAN+rVV10", "program": "dft", "energy_above_hull_meV_per_atom": 0, "magnetic_order": "none"}, "notes_on_the_results": {"notes": ["Without the coupling, neither edge is a threefold level that lies clear of the other bands, so no split-off energy is given."]}, "run_times": {"this_property": ["r²SCAN single point (20 atoms, 30 k-points): 7 s on 4 vCPUs (AMD EPYC).", "r²SCAN single point (20 atoms, 120 k-points): 7 s on 16 vCPUs (AMD EPYC).", "r²SCAN single point with band energies, 3 runs (20 atoms, 30 k-points): from 7 s (bands at 45 k-points) to 24 s (bands at 55 k-points) on 16 vCPUs, summing to 42 s.", "r²SCAN+SOC single point with band energies (20 atoms, 30 k-points, with a search for the band edges over many further k-points): 18 s on 16 vCPUs (AMD EPYC).", "Together these used 18 vCPU-minutes."]}}